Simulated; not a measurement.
{"formula": "Fr4Ca3Br10", "space_group": "I4/mmm", "property": "spin–orbit splittings at the band edges", "method": {"name": "r²SCAN with spin–orbit coupling", "program": "dft", "known_error": "In our tests on 11 semiconductors with no atom heavier than tellurium, r²SCAN's split-off energies were typically 5% under the measured ones (in Carrier and Wei, arXiv:cond-mat/0403409), while its gaps are usually too narrow, and its spin splittings have had only one test against measurement (Sakano et al., arXiv:1205.3005)."}, "notes": ["The bands, and so the gap, were made self-consistent with spin–orbit coupling, with no atom moved.", "The crystal has an inversion, which with time reversal keeps every level twofold, so no band's spins are split.", "Coordinates of k are in the reciprocal axes of the conventional cell.", "The remaining notes are on the crystal's structure and ground state.", "Nearly all the compounds of Fr from which the hull is built are copies of like elements' compounds, so a missing competing phase is likelier than usual.", "The gap of a halide in r²SCAN+rVV10 is typically 25 to 35% too narrow, by our tests."], "structure": {"cell": {"a": 5.663, "c": 40.749}, "sites": [["Fr", "4e", 0, 0, 0.2993], ["Fr", "4e", 0, 0, 0.4317], ["Ca", "2a", 0, 0, 0], ["Ca", "4e", 0, 0, 0.1403], ["Br", "4c", 0, 0.5, 0], ["Br", "4e", 0, 0, 0.0698], ["Br", "4e", 0, 0, 0.21], ["Br", "8g", 0, 0.5, 0.1373]], "relaxed_in": "r²SCAN+rVV10", "starting_structure": "a guess, made by putting other elements into another crystal's structure, with its cell estimated from like compounds, by learned potentials and a fit to DFT's volumes"}, "values": {"r²SCAN_gap_without_the_coupling_eV": 4.92, "r²SCAN_gap_with_the_coupling_eV": 4.83, "valence_top_at": "zone-boundary point k = (0.5, 0.5, 0)", "conduction_bottom_at": "Γ", "valence_spin_splitting_meV": 0, "valence_spin_splitting_coefficient_α_eV_Å": 0, "conduction_spin_splitting_meV": 0, "conduction_spin_splitting_coefficient_α_eV_Å": 0}, "ground_state": {"method": "r²SCAN+rVV10", "program": "dft", "energy_above_hull_meV_per_atom": 2, "magnetic_order": "none"}, "notes_on_the_results": {"notes": ["Without the coupling, the valence edge at the zone-boundary point k = (0.5, 0.5, 0) has three levels within 33 meV. With it, the second pair of levels there lies 36 meV lower than the first, and the third 142 meV lower. The closest fit to one threefold level has a split-off energy of 122 meV. That doesn't count as a value, since without the coupling another level lies only 107 meV beyond them, and may be among those pairs.", "Without the coupling, the conduction edge isn't a threefold level that lies clear of the other bands, so it gets no split-off energy."]}, "run_times": {"this_property": ["r²SCAN single point, 2 runs (17 atoms): 26 s (25 k-points) and 69 s (81 k-points) on 4 vCPUs (Intel Xeon).", "r²SCAN single point with band energies, 2 runs (17 atoms, 25 k-points): 25 s (bands at 25 k-points) and 37 s (bands at 35 k-points) on 16 vCPUs (Intel Xeon).", "r²SCAN+SOC single point with band energies (17 atoms, 25 k-points, with a search for the band edges over many further k-points): 16 min on 16 vCPUs (Intel Xeon).", "Together these used 4.8 vCPU-hours."]}}